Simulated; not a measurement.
{"formula": "ScGeSe3", "space_group": "Cmc2_1", "property": "phonon spectrum", "method": {"name": "harmonic phonons by finite displacements in r²SCAN+rVV10", "program": "Our DFT code for the forces and phonopy 4.13 for the interpolation, with our own scripts for the force constants and sums", "known_error": "In our tests of r²SCAN, 11 of 136 crystals with a measured structure had an imaginary mode, and in 7 crystals whose lowest mode was at 20i to 73i cm⁻¹, VASP's lay within 9 cm⁻¹ of it."}, "notes": ["The force constants are from frozen waves at 6 distinct wavevectors, on a superlattice that is at least 7 Å across. The softest waves were calculated again with more k-points.", "The electrons are smeared by 0.15 eV, which weakens any anomaly that comes from the Fermi surface.", "The zone's boundary is listed only where a wave doubles the cell.", "In a metal an imaginary mode can depend on the functional: in our test on a compound without moments, one of about 70i cm⁻¹ in r²SCAN was a real 75 in PBEsol.", "The k-points can move a metal's low modes far: in our tests a denser mesh raised one by half in one metal, and made a large imaginary one real in another.", "A negative frequency is an imaginary one.", "Wavevectors q are in the reciprocal axes of the conventional cell. After ≡ comes the shortest equivalent one."], "caution": "Some of these results are doubtful; see the notes after them.", "structure": {"cell": {"a": 3.769, "b": 18.929, "c": 6.71}, "sites": [["Sc", "4a", 0, 0.1675, 0], ["Ge", "4a", 0, 0.3552, -0.0037], ["Se", "4a", 0, 0.0808, 0.328], ["Se", "4a", 0, 0.252, 0.6777], ["Se", "4a", 0, 0.4113, 0.3296]], "relaxed_in": "r²SCAN+rVV10", "starting_structure": "a calculated one from the Alexandria database"}, "values": {"has_imaginary_modes": true, "most_imaginary_frequency_cm-1": -11, "most_imaginary_at": "q = (1, 0, 0) ≡ (0, 1, 0)", "highest_frequency_cm-1": 285, "optical_frequencies_at_gamma_cm-1": [19, 30, 53, 67, 70, 76, 80, 93, 107, 120, 121, 126, 127, 152, 175, 179, 182, 189, 192, 205, 206, 214, 214, 245, 257, 274, 285], "frequencies_at_zone_boundary_cm-1": {"q = (1, 0, 0) ≡ (0, 1, 0)": [-11, -8, 22, 27, 35, 53, 66, 74, 76, 77, 94, 108, 120, 122, 122, 127, 151, 175, 179, 182, 186, 192, 205, 207, 214, 216, 246, 260, 272, 281], "q = (0, 0, 1/2)": [35, 35, 43, 43, 57, 57, 59, 59, 81, 81, 93, 93, 127, 127, 128, 128, 166, 166, 181, 181, 186, 186, 204, 204, 219, 219, 241, 241, 269, 269], "q = (1, 0, 1/2) ≡ (0, 1, 1/2)": [40, 40, 41, 41, 57, 57, 61, 61, 77, 77, 94, 94, 127, 127, 128, 128, 167, 167, 181, 181, 185, 185, 204, 204, 220, 220, 242, 242, 267, 267], "q = (1/2, 1/2, 0)": [49, 49, 66, 67, 74, 79, 93, 95, 103, 103, 117, 118, 124, 128, 133, 140, 155, 155, 170, 171, 190, 192, 206, 207, 216, 216, 232, 233, 260, 262], "q = (1/2, 1/2, 1/2)": [65, 65, 70, 70, 80, 80, 85, 85, 97, 97, 118, 118, 127, 127, 148, 148, 157, 157, 174, 174, 188, 188, 200, 200, 222, 222, 238, 238, 281, 281]}, "dispersion_cm-1": {"(ζ, 0, 0)": {"ζ = 0": [0, 0, 0, 19, 30, 53, 67, 70, 76, 80, 93, 107, 120, 121, 126, 127, 152, 175, 179, 182, 189, 192, 205, 206, 214, 214, 245, 257, 274, 285], "ζ = 1/6*": [-32, 25, 33, 55, 63, 67, 72, 74, 84, 92, 106, 107, 119, 120, 133, 136, 150, 167, 176, 182, 188, 189, 208, 209, 222, 224, 240, 249, 262, 270], "ζ = 1/2*": [48, 49, 66, 67, 74, 79, 93, 95, 103, 103, 117, 118, 124, 128, 133, 140, 155, 155, 170, 171, 190, 192, 206, 207, 216, 216, 232, 233, 260, 262], "ζ = 1": [-11, -8, 22, 27, 35, 53, 66, 74, 76, 77, 94, 108, 120, 122, 122, 127, 151, 175, 179, 182, 186, 192, 205, 207, 214, 216, 246, 260, 272, 281]}, "(0, ζ, 0)": {"ζ = 0": [0, 0, 0, 19, 30, 53, 67, 70, 76, 80, 93, 107, 120, 121, 126, 127, 152, 175, 179, 182, 189, 192, 205, 206, 214, 214, 245, 257, 274, 285], "ζ = 1/2*": [-8, -6, 21, 24, 28, 53, 67, 73, 77, 79, 93, 107, 120, 121, 125, 127, 151, 175, 179, 182, 187, 192, 205, 207, 214, 215, 245, 259, 273, 283], "ζ = 1": [-11, -8, 22, 27, 35, 53, 66, 74, 76, 77, 94, 108, 120, 122, 122, 127, 151, 175, 179, 182, 186, 192, 205, 207, 214, 216, 246, 260, 272, 281]}, "(0, 0, ζ)": {"ζ = 0": [0, 0, 0, 19, 30, 53, 67, 70, 76, 80, 93, 107, 120, 121, 126, 127, 152, 175, 179, 182, 189, 192, 205, 206, 214, 214, 245, 257, 274, 285], "ζ = 1/4*": [8, 30, 31, 38, 49, 53, 64, 72, 73, 77, 93, 97, 120, 123, 128, 133, 164, 173, 180, 181, 182, 185, 205, 205, 215, 224, 242, 250, 267, 281], "ζ = 1/2": [35, 35, 43, 43, 57, 57, 59, 59, 81, 81, 93, 93, 127, 127, 128, 128, 166, 166, 181, 181, 186, 186, 204, 204, 219, 219, 241, 241, 269, 269]}}, "density_of_states": {"bin_width_cm-1": 20, "percent_of_modes": [1, 4, 6, 12, 10, 7, 10, 6, 9, 8, 8, 9, 5, 4, 0], "percent_imaginary": 0.9}, "mean_frequency_cm-1": null, "zero_point_energy_meV_per_atom": null, "vibrational_entropy_J_per_K_mol_atoms": null, "isochoric_heat_capacity_J_per_K_mol_atoms": null}, "ground_state": {"method": "r²SCAN+rVV10", "program": "our DFT code", "energy_above_hull_meV_per_atom": 99, "magnetic_order": "none"}, "notes_on_the_results": {"notes": ["There are imaginary modes at 1 of the 6 wavevectors that were calculated. The lowest calculated mode is 11i cm⁻¹ at the zone-boundary point q = (1, 0, 0) ≡ (0, 1, 0). It has 67% of its kinetic energy on Se, 20% on Ge and 13% on Sc, and moves the atoms mostly along c. So the crystal, as calculated, would probably distort at 0 K, unless zero-point motion prevents it. Heat can make such a structure stable, which harmonic phonons can't show. The interpolation between the waves goes down to 32i cm⁻¹, which may be its own error.", "The sums over the modes don't count as values, since they need every mode to be real. With every imaginary mode, which is 0.9% of all, taken as a real one of the same size, the sums over the zone give a mean frequency of 144 cm⁻¹, a zero-point energy of 26.8 meV per atom, and at 298 K an entropy of 38.5 and a heat capacity of 23.8 J/(K·mol of atoms).", "The dispersion's lines are in the reciprocal axes of the conventional cell, and run from Γ up to the wave that doubles the primitive cell. A point with * is interpolated, which is least sure for the lowest branches, and can make a real mode imaginary. On a superlattice under 10 Å across, a low mode with * can be off by half or more, as one was in our test of HfVGe. A mode with * that lies below the lowest calculated one may be the interpolation's own error. Here the interpolation may well make the lowest modes too soft."]}, "run_times": {"this_property": ["Our DFT code, r²SCAN+rVV10 single point (10 atoms, 288 k-points): 36 s on 4 vCPUs (AMD EPYC).", "Our DFT code, r²SCAN+rVV10 single point, 91 runs: from 18 s (10 atoms, 288 k-points) to 2.2 min (20 atoms, 384 k-points) on 16 vCPUs (AMD EPYC), summing to 85 min.", "phonopy, phonon spectrum and thermal properties from given force constants (10 atoms): 2 s on 4 vCPUs (Intel Xeon).", "phonopy, phonon density of states from given force constants (10 atoms): 2 s on 4 vCPUs (Intel Xeon).", "phonopy, phonon dispersion from given force constants (10 atoms): 2 s on 4 vCPUs (Intel Xeon).", "Together these used 23 vCPU-hours."]}}